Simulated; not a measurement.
{"formula": "SiP2", "space_group": "Pnma", "property": "dielectric response", "method": {"name": "r²SCAN perturbation theory for the field, and r²SCAN+rVV10 finite displacements for the vibrations, at 0 K", "program": "dft", "known_error": "In our tests against measurements, in r²SCAN, electronic permittivities of main-group and closed-shell compounds were typically 4% too high (65 crystals), and static ones under 20 were 4% off (85, mostly measured at room temperature)."}, "notes": ["The indices and the reflectance, at normal incidence, hold well below the gap and above the vibrations, and the polarisability is by Clausius and Mossotti's relation. A single permittivity is a mean over directions, and the single index and the reflectance follow from the mean electronic permittivity. The principal indices are listed lowest first, and the birefringence is their spread.", "Tensors have x along a and y in the plane of a and b, and a Born tensor is that of the atom at its site's listed position, with a row for each direction of the field. An element's sites are numbered in the structure's order.", "The listed frequencies are harmonic, at Γ and transverse, with each degenerate set given once. Stability away from Γ wasn't calculated.", "The remaining notes are on the crystal's structure and ground state.", "The gap in r²SCAN+rVV10 is typically 20 to 30% too narrow, by our tests."], "values": {"static_permittivity": 9.17, "electronic_permittivity": 8.52, "ionic_permittivity": 0.65, "refractive_index": 2.92, "principal_refractive_indices": [2.619, 2.935, 3.176], "birefringence": 0.556, "reflectance_below_the_gap": 0.24, "electronic_polarisability_Å3_per_formula_unit": 10.5, "static_permittivity_tensor": [[9.57, 0, 0], [0, 10.8, 0], [0, 0, 7.12]], "electronic_permittivity_tensor": [[8.61, 0, 0], [0, 10.1, 0], [0, 0, 6.86]], "born_charges_e": [{"site": "Si1", "mean": 1.47, "tensor": [[1.9, 0, 0.93], [0, 1.94, 0], [0.21, 0, 0.57]]}, {"site": "Si2", "mean": 1.56, "tensor": [[1.75, 0, -1.18], [0, 1.79, 0], [-0.56, 0, 1.16]]}, {"site": "P1", "mean": -1.27, "tensor": [[-1.69, 0, 0.19], [0, -1.69, 0], [0.3, 0, -0.43]]}, {"site": "P2", "mean": -0.41, "tensor": [[-0.21, 0, -0.01], [0, -0.3, 0], [0.01, 0, -0.71]]}, {"site": "P3", "mean": -1.2, "tensor": [[-1.22, 0, -0.75], [0, -1.67, 0], [-0.36, 0, -0.7]]}, {"site": "P4", "mean": -0.16, "tensor": [[-0.53, 0, -0.37], [0, -0.07, 0], [-0.05, 0, 0.11]]}], "infrared_active_frequencies_cm-1": [79, 102, 119, 130, 149, 177, 211, 219, 223, 230, 302, 311, 334, 362, 401, 436, 439, 455, 464, 466, 479, 492, 499, 499, 510, 522, 544], "permittivity_that_each_adds": [0.0, 0.01, 0.0, 0.0, 0.0, 0.0, 0.0, 0.0, 0.06, 0.0, 0.0, 0.0, 0.01, 0.01, 0.0, 0.02, 0.02, 0.01, 0.04, 0.0, 0.04, 0.21, 0.02, 0.12, 0.02, 0.07, 0.0], "other_optical_frequencies_cm-1": [32, 42, 61, 78, 94, 97, 100, 116, 138, 151, 152, 154, 159, 162, 177, 207, 221, 231, 232, 305, 315, 329, 361, 401, 401, 401, 437, 442, 456, 464, 466, 467, 468, 479, 487, 488, 493, 497, 503, 512, 524, 543], "highest_polar_longitudinal_frequency_cm-1": 544}, "measured": ["Measured on SiP2 (Pa-3): highest zone-centre phonon 485 cm⁻¹ (Raman scattering).", "Measured on SiP2 (orthorhombic layered, Pnma): static permittivity 8.1 (film, along c, Hall carrier density versus top gate voltage)."], "structure": {"cell": {"a": 10.166, "b": 3.435, "c": 14.132}, "sites": [["Si", "4c", 0.1234, 0.25, 0.1557], ["Si", "4c", 0.1603, 0.25, 0.7692], ["P", "4c", 0.0062, 0.25, 0.884], ["P", "4c", 0.0903, 0.25, 0.6125], ["P", "4c", 0.2051, 0.25, 0.3041], ["P", "4c", 0.2935, 0.25, 0.0514]], "relaxed_in": "r²SCAN+rVV10", "starting_structure": "a calculated one from the Materials Cloud three-dimensional crystals database, as copied in the data set Massive Atomic Diversity"}, "ground_state": {"method": "r²SCAN+rVV10", "program": "dft", "energy_above_hull_meV_per_atom": 18, "magnetic_order": "none"}, "notes_on_the_results": {"notes": ["Light that passes straight through the layers has indices of 2.935 and 3.176, which differ by 0.241.", "For a field straight across the layers the static permittivity is 7.12. Of the 0.65 that the ions add to the mean permittivity, 0.21 comes from the vibration at 492 cm⁻¹ (kinetic energy 55% Si and 45% P), 0.12 from that at 499 cm⁻¹ (58% Si and 42% P) and 0.07 from that at 522 cm⁻¹ (67% Si and 33% P). The polar vibrations' mean frequency, weighted by what each adds and taken over inverse squares, is 413 cm⁻¹. That leaves out those under 223 cm⁻¹, which together add only 0.02.", "The lowest optical vibration's kinetic energy is 69% P and 31% Si, and the highest one's 62% Si and 38% P.", "The structure's symmetry forbids piezoelectricity.", "The remaining notes are on the crystal's structure and ground state.", "The crystal lies 18 meV per atom above another structure of this formula, a measured one (COD 8104412) in space group Pa-3, whose strongest bonds, judged by their lengths, form a three-dimensional network."]}, "run_times": {"this_property": ["r²SCAN+rVV10 finite-difference Γ-point phonons with their ground state (24 atoms, 32 k-points): 3.7 min on 16 vCPUs (Intel Xeon).", "r²SCAN DFPT permittivity and Born charges with their ground state (24 atoms, 32 k-points, further k-points of its own for the field's response): 90 s on 16 vCPUs (AMD EPYC).", "Together these used 83 vCPU-minutes."]}}